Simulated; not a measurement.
{"formula": "Lu2O3", "space_group": "R-3c", "property": "Raman spectrum", "method": {"name": "harmonic modes at Γ, from force constants, Born charges and Raman tensors by perturbation theory in r²SCAN, with Placzek's formula for a powder's areas at 532 nm and 300 K, off resonance", "program": "The DFT code, with our own scripts for the modes, their symmetries and their areas", "known_error": "In our tests on 40 insulators, half of 110 measured Raman lines were met within 1.4%, and nine in ten within 7%; the line of largest area was the one that is measured strongest in 8 of 10 crystals (whose spectra we took from memory), and no efficiency was set against a measured one."}, "notes": ["Strongest means of largest area. Widths aren't calculated, and a narrow line may stand taller.", "Only a few kinds of bond are examined in naming a mode's motion, so it may also stretch others.", "The remaining notes are on the crystal's structure and ground state.", "The gap in r²SCAN is typically 20 to 30% too narrow, by our tests."], "caution": "The crystal's structure or ground state is in some doubt; see the notes after the results.", "structure": {"cell": {"a": 5.631, "c": 14.852}, "sites": [["Lu", "12c", 0, 0, 0.1426], ["O", "18e", 0.2946, 0, 0.25]], "relaxed_in": "r²SCAN", "starting_structure": "a calculated one from the Alexandria database"}, "values": {"lines_allowed_by_symmetry": 7, "strongest_line_cm-1": 508, "strongest_line_percent_of_area": 34, "strongest_line_efficiency_1e-9_per_cm_per_sr": 68, "total_efficiency_1e-9_per_cm_per_sr": 200, "lines": [{"frequency_cm-1": 146, "symmetry": "A1g", "area_percent_of_strongest": 13, "kinetic_energy_and_motion": "Lu 100%"}, {"frequency_cm-1": 151, "symmetry": "Eg", "area_percent_of_strongest": 13, "kinetic_energy_and_motion": "Lu 99%"}, {"frequency_cm-1": 181, "symmetry": "Eg", "area_percent_of_strongest": 15, "kinetic_energy_and_motion": "Lu 98%"}, {"frequency_cm-1": 284, "symmetry": "Eg", "area_percent_of_strongest": 65, "kinetic_energy_and_motion": "O 99%"}, {"frequency_cm-1": 412, "symmetry": "Eg", "area_percent_of_strongest": 50, "kinetic_energy_and_motion": "O 98%; stretches Lu–O"}, {"frequency_cm-1": 451, "symmetry": "A1g", "area_percent_of_strongest": 39, "kinetic_energy_and_motion": "O 100%; stretches Lu–O"}, {"frequency_cm-1": 508, "symmetry": "Eg", "area_percent_of_strongest": 100, "kinetic_energy_and_motion": "O 99%; stretches Lu–O"}], "optical_modes_by_where_symmetry_allows_them": {"Raman": "2A1g + 5Eg", "infrared": "2A2u + 4Eu", "neither Raman nor infrared": "2A1u + 3A2g"}, "mean_electronic_permittivity": 3.98}, "measured": ["Measured on Lu2O3 (Ia-3): electronic permittivity 4."], "ground_state": {"method": "r²SCAN", "program": "dft", "energy_above_hull_meV_per_atom": 44, "magnetic_order": "none"}, "notes_on_the_results": {"notes": ["A separate calculation of its harmonic spectrum, by frozen waves, found no imaginary mode at its own wavevectors.", "The remaining notes are on the crystal's structure and ground state.", "The crystal lies 44 meV per atom above another structure of this formula, a measured one (COD 1537844) in space group Ia-3."]}, "run_times": {"this_property": ["r²SCAN DFPT Γ-point phonons, permittivity and Born charges with their ground state (10 atoms, 4×4×4 k-mesh, further k-points of its own for the field's response): 31 s on 16 vCPUs (Intel Xeon).", "r²SCAN DFPT Raman tensors and χ⁽²⁾ with their ground state (10 atoms, 3×3×3 k-mesh, 4×4×4 k-mesh for the density and further k-points of its own for the field's response): 68 s on 16 vCPUs (Intel Xeon).", "Together these used 26 vCPU-minutes."]}}